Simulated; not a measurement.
{"formula": "C14H13AgBF4N5", "space_group": "P-1", "property": "refractive index and optical absorption", "method": {"name": "r²SCAN+rVV10 by independent particles, moved to HSE06's gap, without excitons, local fields, phonons or spin–orbit coupling", "program": "dft", "known_error": "In our tests on 54 crystals with direct gaps over 1.2 eV, it missed the refractive index measured below the gap by 3% on average, while Abbe numbers were about a quarter too high, and absorption near the edge was often only half the measured."}, "notes": ["Local fields would lower the index and the absorption most for light polarised perpendicular to its layers. In our tests on four layered semiconductors, that index less the one within the layers was 0.2 to 0.6 too high, so a large birefringence may be half the real one, and a small one many times too small or of the wrong sign.", "The onsets share the error of HSE06's gap. In our tests on 80 compounds of Cu or Ag, HSE06 missed the measured gap by 0.35 eV on average, and was usually too narrow.", "Coordinates of k are in the reciprocal axes of the conventional cell.", "The remaining notes are on the crystal's structure and ground state.", "r²SCAN+rVV10 puts Cu's and Ag's filled d levels too high, so such a compound's gap is typically 0.6 to 1.1 eV too narrow, and can close."], "values": {"refractive_index_at_long_wavelengths": 1.8, "electronic_permittivity": 3.23, "refractive_index_at_589_nm": 1.88, "refractive_index_at_589_nm_by_polarisation": {"at 27° from a": 1.54, "at 10° from b": 1.81, "at 28° from c": 2.22}, "birefringence_at_long_wavelengths": 0.552, "birefringence_at_589_nm": 0.683, "abbe_number": 12, "onset_of_direct_absorption_at_1_per_μm_eV": 3.21, "onset_above_band_gap_eV": 0.02, "onset_of_direct_absorption_at_10_per_μm_eV": 3.72, "direct_absorption_at_589_nm_per_μm": 0, "efficiency_of_an_ideal_solar_cell_0.5_μm_thick_by_direct_absorption_percent": 2.1}, "structure": {"cell": {"a": 7.238, "b": 9.537, "c": 11.893, "alpha": 74.94, "beta": 75.02, "gamma": 84.24}, "sites": [["Ag", "2i", 0.2096, 0.4817, 0.4755], ["B", "2i", 0.3135, 0.0918, 0.7938], ["C", "2i", 0.0585, 0.3456, 0.0913], ["C", "2i", 0.0947, 0.2878, 0.2094], ["C", "2i", 0.1192, 0.1388, 0.2549], ["C", "2i", 0.1066, 0.3801, 0.2809], ["C", "2i", 0.1455, 0.0886, 0.3701], ["C", "2i", 0.1507, 0.1869, 0.4366], ["C", "2i", 0.2042, 0.7673, 0.2112], ["C", "2i", 0.234, 0.8316, 0.0842], ["C", "2i", 0.3403, 0.7336, 0.5468], ["C", "2i", 0.3565, 0.5144, 0.6847], ["C", "2i", 0.3832, 0.8095, 0.6213], ["C", "2i", 0.4049, 0.5825, 0.7632], ["C", "2i", 0.4148, 0.7339, 0.7312], ["C", "2i", 0.4391, 0.4932, 0.8751], ["N", "2i", 0.0154, 0.4817, 0.057], ["N", "2i", 0.1351, 0.3314, 0.391], ["N", "2i", 0.1801, 0.716, 0.313], ["N", "2i", 0.3231, 0.5889, 0.5792], ["N", "2i", 0.488, 0.5511, 0.9491], ["H", "2i", 0.0676, 0.2716, 0.0335], ["H", "2i", 0.1135, 0.0642, 0.2014], ["H", "2i", 0.0933, 0.4967, 0.2475], ["H", "2i", 0.1022, 0.8875, 0.0654], ["H", "2i", 0.1625, -0.0265, 0.4077], ["H", "2i", 0.1709, 0.1535, 0.5271], ["H", "2i", 0.2757, 0.7475, 0.0342], ["H", "2i", 0.3194, 0.7867, 0.4585], ["H", "2i", 0.3419, 0.3976, 0.7077], ["H", "2i", 0.3483, 0.909, 0.0561], ["H", "2i", 0.3909, 0.9269, 0.5939], ["H", "2i", 0.4202, 0.3764, 0.895], ["H", "2i", 0.448, 0.7906, 0.7911], ["F", "2i", 0.1711, -0.0113, 0.8307], ["F", "2i", 0.2699, 0.1887, 0.8688], ["F", "2i", 0.3211, 0.1694, 0.6745], ["F", "2i", 0.491, 0.0214, 0.8007]], "relaxed_in": "r²SCAN+rVV10", "starting_structure": "a measured one from the Crystallography Open Database"}, "ground_state": {"method": "r²SCAN+rVV10", "program": "dft", "energy_above_hull_meV_per_atom": 271, "magnetic_order": "none"}, "notes_on_the_results": {"notes": ["Every transition is moved up by 1.07 eV, which makes the least direct gap 3.21 eV, as in HSE06. That is also its band gap, to within 0.02 eV.", "The transition across r²SCAN+rVV10's least direct gap, at the zone-boundary point k = (0, 0.5, 0.5), is weak: its Kane energy 2|p|²/m is 0.07 eV, as a mean over polarisations. The first transition at that point whose mean Kane energy is 1 eV or more lies 0.85 eV higher.", "Some polarisation reaches 1 per μm at 3.21 eV, and at 3.71 eV all of them do, a spread of 0.50 eV. The first polarisation lies at 13° from c and the last at 47° from a, 78° apart. In between, the strongest absorption falls back to 0.78 per μm, at 3.36 eV.", "Up to 10 eV, the mean ε₂, smoothed by 0.1 eV, has peaks of 9.8 at 4.0 eV, 2.2 at 6.1 eV, 1.7 at 8.0 eV and 2.0 at 9.4 eV.", "Sunlight (AM1.5G) offers 1.1 mA/cm² above the band gap of 3.19 eV, of which a film 500 nm thick on a mirror, with no reflection at its front, absorbs 0.8. With only the radiative loss of a perfect absorber with that gap, a film's efficiency would be 2.1%.", "The remaining notes are on the crystal's structure and ground state.", "Its volume ends 6% smaller than in the measured structure from which it began. The calculation leaves out thermal and zero-point expansion."]}, "run_times": {"this_property": ["HSE06 single point with band energies (76 atoms, 12 k-points, bands at 7 k-points): 54 s on 32 vCPUs (AMD EPYC).", "r²SCAN+rVV10 single point with independent-particle optics (76 atoms, 24 k-points, 12-point k-mesh for the optics, 328 bands, k·p interpolation between the k-points): 65 s on 16 vCPUs (AMD EPYC).", "r²SCAN+rVV10 single point with independent-particle optics (76 atoms, 24 k-points, 1 k-point for the optics, 99 empty bands): 55 s on 16 vCPUs (AMD EPYC).", "Together these used 61 vCPU-minutes."]}}